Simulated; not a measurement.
{"title": "HF breaking the Si–O back bond of (*O)₂Si(OH)₂, on amorphous SiO₂ with 4.1 OH per nm² (after 1 H₂O), at site 1", "sort": "cleavage of a back bond", "process": "chemical etching, by neutral molecules or atoms in a vacuum, with no ions, light or solvent", "equation": "(*O)₂Si(OH)₂ + HF(g) → (*O)SiF(OH)₂ + *OH", "notation": "A star marks an atom that is bound to the rest of the solid, a dot a dangling bond, and (g) one molecule or atom in the gas.", "surface": "amorphous SiO₂ with 4.1 OH per nm². The surface had already been through (*O)₃Si(OH) + H₂O(g) → (*O)₂Si(OH)₂ + *OH. Each earlier step gave the lowest such product that a search found, whatever its barrier. The values are those of this slab's site 1 alone, and a glass's other sites can differ widely, even with the same formula.", "molecules": ["HF, hydrogen fluoride"], "series": [{"series": "A molecule breaks one of a surface atom's bonds (the proton's relay: none; the surface: amorphous SiO₂ with 4.1 OH per nm²; the site: 1; the bond: to *O (a back bond); the atom's end groups: (OH)₂; the atom's bonds to the solid: 2; the earlier steps: 1 × H₂O)", "what_changes": "the etchant", "here": "HF"}, {"series": "A molecule breaks one of a surface atom's bonds (the etchant: HF; the proton's relay: none; the atom's end groups: (OH)₂; the atom's bonds to the solid: 2; the earlier steps: 1 × H₂O; the kind of bond: one to the solid)", "what_changes": "the surface and its site, and where an atom has unlike bonds the one that breaks", "here": "amorphous SiO₂ with 4.1 OH per nm²; site 1; (*O)₂Si(OH)₂; bond to *O (a back bond)"}, {"series": "A molecule breaks one of a surface atom's bonds (the etchant: HF; the proton's relay: none; the surface: amorphous SiO₂ with 4.1 OH per nm²; the site: 1; the atom's end groups at first: (OH); the kind of bond: one to the solid; the earlier steps' gas: H₂O)", "what_changes": "the number of earlier steps on that atom", "here": "1, (*O)₂Si(OH)₂, bond to *O (a back bond)"}], "method": {"slab": "The slab was cut from a glass that the learned potential PET-MAD-S 1.6 quenched from the melt, and that r²SCAN+rVV10 relaxed to zero stress. Its lower part is held, and the cut bonds there are capped with H or OH. That potential chose which silanols to condense, and annealed the top, and r²SCAN+rVV10 then chose among several forms. For this record DFT relaxed all but the 34 held atoms of the slab's 104 (Si₂₉H₁₄O₆₁), in a periodic cell of 12.05 by 12.04 Å at 91° (1.45 nm²) that is 25 Å high. The cell's sides and the held atoms' places were set beforehand, with our DFT code, another plane-wave PAW code.", "dft": "Plane-wave PAW DFT in VASP 6.6.1, with a cutoff of 500 eV, the Γ point alone, Gaussian smearing of 0.01 eV and a dipole correction. Each gas is one molecule in a box, at the same cutoff. The PAW datasets are VASP's F_GW_new, H_GW, O_GW_new and Si, whose projectors are applied in real space on slabs. Structures were converged on r²SCAN+rVV10's own forces, to 0.03 eV/Å unless a doubt says otherwise, by our optimiser, in which a learned potential only chooses the next point. Each energy is then a single point from a fresh start, with its total moment held at a whole number. Where a closed shell on a slab had orbitals that polarise easily, or a narrow gap, a start with opposed moments was tried too, and a triplet if that won, if the gap was narrow or, in r²SCAN+rVV10, if one atom had filled and empty levels close together. A molecule with a small gap was tried at other total moments. Other methods began from r²SCAN+rVV10's moments, and on a slab kept an open shell's total. The lowest state is given, and that search can miss a lower one. The values in HSE06-D3(BJ), rev-vdW-DF2 and RPBE are such single points on r²SCAN+rVV10's structures, and not those methods' own minima or saddles. RPBE has no dispersion term, so can put a state that dispersion binds, as it does a large adsorbed molecule, far too high. Short launches in RPBE start each run, seed its spins, and print the charges of r²SCAN+rVV10's orbitals, which they then hold still. Their energies and forces, of which VASP can warn, aren't used. HSE06's exact exchange is on VASP's coarser grid (PRECFOCK = Fast), which by an estimate puts about 1% of such cases off by 0.02 to 0.05 eV, or over 10% of a small value.", "search": "Paths were searched with the potential PET-MAD (PET-MAD-S 1.6, learned from r²SCAN without spin), with D3(BJ) added. From 2 choices of reacting atoms it relaxed 159 poses with the bonds half made, tried to climb from 9 of them to saddles, and drove the bonds from 16 other starts, and found 21 paths, repeats included. 5 of the lowest paths were then tried in DFT. The record gives one that runs downhill from the gas if there is one, and otherwise the lowest, preferring those without side reactions. Each saddle has a negative curvature in DFT, and was followed down on both sides. A lower path, or another reaction altogether, may exist. Any barrier between the gas and the path's start wasn't searched for in DFT. Beside those counts, a second search from 26 new starts, with another learned potential, offered DFT two further paths. The path that is given came from it. The lowest product was also sought by a second search, from new starts. Adsorbed forms were then sought again, by 268 relaxations on PET-MAD, this time also keeping those in which a proton passes to a base. DFT relaxed 1 of the new forms, which gave the adsorbed complex. That further search for adsorbed forms also began on O atoms within 5.8 Å of the reacting atom, as it did in only a few like steps. It gave a distant form, in which the gas lies 5.7 Å from the nearest of the surface's reacting atoms.", "clusters": "A value “on a cluster” is the slab's in HSE06-D3(BJ), plus the named method's less HSE06-D3(BJ)'s on H7FO4Si2, which is cut from each structure around the reacting atoms, with H on its 4 cut bonds. A gas is its own cluster. Those runs are PySCF's, all-electron and scalar-relativistic (X2C), with density fitting and no counterpoise correction. The functionals are in x2c-TZVPPall with added diffuse functions, and the VV10 and rVV10 terms are evaluated on densities that were converged without them. CCSD(T) is on restricted Hartree–Fock orbitals in x2c-TZVPPall, with a frozen core, and without the empty natural orbitals that MP2 and HSE06 hardly fill. MP2 adds those orbitals and the step to x2c-QZVPPall with diffuse functions, without extrapolating. Whatever the cluster leaves out, such as most of a molecule's binding by dispersion, stays the hybrid's. As a test of the cut, the change from r²SCAN+rVV10 to HSE06-D3(BJ) in the barrier differs by 0.03 eV between cluster and slab, or 2% of that value. In six steps of deposition, ωB97M-V's values on a cluster lay a mean 0.07 eV (6%) from its values on the whole slab in our DFT code, mostly binding more, and 0.19 eV (25%) for one adsorption.", "zero_point_terms": "They are harmonic, from the vibrations of 10 atoms at and around the reacting bonds, with all the others held. DFT's are from central differences of 0.03 Å, which soften the turning of an X–H, so that a free H₂'s or HF's reads up to about 200i cm⁻¹. "}, "known_errors": ["Where 17 saddles from the same search were set against experiments, mostly for small molecules on silicon and metals, r²SCAN+rVV10's energy from the gas was off by 0.38 eV on average (70% of their mean size), and too low in 16. Against seven measured activation energies of eliminations from silanes, halodisilanes and germanes in the gas, r²SCAN+rVV10 with zero-point terms was off by 0.18 eV on average (8%), and missed our mark on the changes between like reactions (0.28 eV off, or about 100% of their mean size). On those molecules ωB97M-V (7%) and CCSD(T) (5%) met our marks. The highest step of one atom's removal didn't predict the measured activation energies of eight whole etches of Si and SiO₂, and missed our mark. Three of those, all by halogens or their atoms, had a stage for which no path to a stable product was found, and the other five were off by 0.8 eV on average (about 80%). These checks, and any counts of repeated searches, are from calculations in our DFT code, another code. The quickest 26 of 28 steps that were searched afresh in both codes had the same sort of outcome, though in one a search found only a part of the path. Their r²SCAN+rVV10 barriers and other energies differed by a mean 0.018 eV (under 2%), and by at most 0.05 eV but for two reaction energies (0.13 and 0.28 eV), whose searches probably found different products. The other 2 weren't compared.", "In a random 44 steps with a whole barrier, a harder search from another seed moved that by a mean 0.04 eV (3%), and lowered no highest saddle by over 0.05 eV, but in two it found only a barrier 0.3 or 0.5 eV (5 or 48%) higher. Of eight with a partial or stray path, it lowered one by 1.05 eV (75% of those barriers' mean). Of 11 with no barrier, it gave a saddle in one. ", "Energies are electronic ones, extrapolated to no smearing, with no zero-point, thermal or entropy terms and no spin–orbit coupling. They hold for this slab and coverage, and the slab's size wasn't varied for this case.", "A lower adsorbed form may still lie nearby. ", "A surface that earlier steps prepared may not be in its lowest form. "], "doubts": ["This is one patch of 1.5 nm² of one glass, whose sites differ from each other and from other patches'. It has strained small rings, and hollows about 5 Å deep."], "reacting_bonds": {"mechanism_searched": "The reacting Si atom gains F, and the O atom from which it parts gains H.", "site_and_mechanism": "directly", "bonds_to_form": ["Si74–F105", "O63–H106"], "bonds_to_break": ["F105–H106", "Si74–O63"]}, "outcome": "Two saddles were found on the path.", "values": [{"quantity": "barrier", "definition": "The energy of saddle 1 less that of the adsorbed complex. It's the path's largest rise from a minimum to a later saddle. The path itself starts 0.28 eV above the latter, and no barrier between those two was calculated.", "eV": {"r²SCAN+rVV10": 1.4, "CCSD(T) on a cluster": 1.62, "HSE06-D3(BJ)": 1.5, "rev-vdW-DF2": 1.36, "RPBE": 1.54, "ωB97M-V on a cluster": 1.5}, "agreement": "The slab's 3 methods with dispersion span 0.14 eV, or 10% of r²SCAN+rVV10's value.", "zero_point_term_to_add_eV": {"r²SCAN+rVV10": -0.03}}, {"quantity": "saddle's energy from the gas", "definition": "The energy of saddle 1 less that of the reactants apart. It's negative where the saddle lies below the gas's level.", "eV": {"r²SCAN+rVV10": 0.63, "CCSD(T) on a cluster": 0.92, "HSE06-D3(BJ)": 0.79, "rev-vdW-DF2": 0.65, "RPBE": 1.15, "ωB97M-V on a cluster": 0.79}, "agreement": "The slab's 3 methods with dispersion agree on the sign, and span 0.16 eV, or 25% of r²SCAN+rVV10's value. RPBE, without dispersion, has the same sign as r²SCAN+rVV10.", "zero_point_term_to_add_eV": {"r²SCAN+rVV10": 0.05}}, {"quantity": "reverse barrier", "definition": "The energy of saddle 1 less that of the path's end. It's the largest such rise on the way back from the path's end.", "eV": {"r²SCAN+rVV10": 1.07, "CCSD(T) on a cluster": 1.24, "HSE06-D3(BJ)": 1.12, "rev-vdW-DF2": 1.01, "RPBE": 1.47, "ωB97M-V on a cluster": 1.14}, "agreement": "The slab's 3 methods with dispersion span 0.11 eV, or 10% of r²SCAN+rVV10's value.", "zero_point_term_to_add_eV": {"r²SCAN+rVV10": -0.02}}, {"quantity": "adsorption energy", "definition": "The energy of the adsorbed complex less that of the reactants apart. It's negative where the gas binds, before it reacts. Only places near the reacting sites were searched.", "eV": {"r²SCAN+rVV10": -0.77, "CCSD(T) on a cluster": -0.7, "HSE06-D3(BJ)": -0.71, "rev-vdW-DF2": -0.72, "RPBE": -0.39, "ωB97M-V on a cluster": -0.71}, "agreement": "The slab's 3 methods with dispersion agree on the sign, and span 0.06 eV, or 8% of r²SCAN+rVV10's value. RPBE, without dispersion, has the same sign as r²SCAN+rVV10.", "zero_point_term_to_add_eV": {"r²SCAN+rVV10": 0.08}}, {"quantity": "reaction energy", "definition": "The energy of the path's end less that of the reactants apart. It's negative where the step releases energy. The product is the minimum in which this path ends, and may not be the lowest.", "eV": {"r²SCAN+rVV10": -0.44, "CCSD(T) on a cluster": -0.33, "HSE06-D3(BJ)": -0.33, "rev-vdW-DF2": -0.36, "RPBE": -0.32, "ωB97M-V on a cluster": -0.36}, "agreement": "The slab's 3 methods with dispersion agree on the sign, and span 0.11 eV, or 25% of r²SCAN+rVV10's value. RPBE, without dispersion, has the same sign as r²SCAN+rVV10.", "zero_point_term_to_add_eV": {"r²SCAN+rVV10": 0.07}}, {"quantity": "reaction energy to the lowest product found", "definition": "The same equation's energy, to the lowest product of a separate search over sites and conformers, which a learned potential proposed and DFT relaxed. No path to that product was calculated. This case's series take this value. Its route or site: directly. In it Si74 is bonded to F105, O98, O63 and O102; O77 is bonded to H106 and Si69; F105 is bonded to Si74; H106 is bonded to O77.", "eV": {"r²SCAN+rVV10": -0.69, "HSE06-D3(BJ)": -0.61, "rev-vdW-DF2": -0.64, "RPBE": -0.36}, "agreement": "The slab's 3 methods with dispersion agree on the sign, and span 0.08 eV, or 12% of r²SCAN+rVV10's value. RPBE, without dispersion, has the same sign as r²SCAN+rVV10."}], "rate_constants": {"about": "log₁₀ of rates in s⁻¹ over one saddle at one site, by harmonic transition-state theory. Each takes its method's energies, and r²SCAN+rVV10's quantum vibrations of the atoms that the zero-point terms cover, with those under 50 cm⁻¹ raised to that. The spread is that of the methods with dispersion. It isn't the whole error, since tunnelling, other paths, anharmonic motion and the other atoms' entropy are left out. None is given where a barrier is too low for the theory, or from a molecule that the method binds by under 3kT. They haven't been checked against measurements, and aren't rates of growth or etching.", "tables": [{"of": "From the gas over saddle 1. It's for a free site and an ideal gas at 1 Torr, and holds while adsorbed molecules mostly desorb again. None is given where they would mostly fill the site.", "rates": [{"celsius": 250, "log10_per_second": {"r²SCAN+rVV10": -4.2, "CCSD(T) on a cluster": -6.9, "HSE06-D3(BJ)": -5.7, "rev-vdW-DF2": -4.3, "RPBE": -9.2, "ωB97M-V on a cluster": -5.7}, "spread_in_decades": 2.7}, {"celsius": 600, "log10_per_second": {"r²SCAN+rVV10": -1.7, "CCSD(T) on a cluster": -3.3, "HSE06-D3(BJ)": -2.6, "rev-vdW-DF2": -1.8, "RPBE": -4.7, "ωB97M-V on a cluster": -2.6}, "spread_in_decades": 1.6}]}, {"of": "From the adsorbed complex over saddle 1. The molecule can desorb instead, so this doesn't rank gases by how readily they react.", "rates": [{"celsius": 25, "log10_per_second": {"r²SCAN+rVV10": -11.0, "CCSD(T) on a cluster": -14.7, "HSE06-D3(BJ)": -12.6, "rev-vdW-DF2": -10.3, "RPBE": -13.3, "ωB97M-V on a cluster": -12.6}, "spread_in_decades": 4.4}, {"celsius": 250, "log10_per_second": {"r²SCAN+rVV10": -1.1, "CCSD(T) on a cluster": -3.2, "HSE06-D3(BJ)": -2.1, "rev-vdW-DF2": -0.7, "RPBE": -2.4, "ωB97M-V on a cluster": -2.1}, "spread_in_decades": 2.5}, {"celsius": 600, "log10_per_second": {"r²SCAN+rVV10": 4.1, "CCSD(T) on a cluster": 2.8, "HSE06-D3(BJ)": 3.5, "rev-vdW-DF2": 4.3, "RPBE": 3.3, "ωB97M-V on a cluster": 3.5}, "spread_in_decades": 1.5}]}, {"of": "Backwards from the path's end over saddle 1.", "rates": [{"celsius": 25, "log10_per_second": {"r²SCAN+rVV10": -6.1, "CCSD(T) on a cluster": -9.1, "HSE06-D3(BJ)": -7.0, "rev-vdW-DF2": -5.1, "RPBE": -12.9, "ωB97M-V on a cluster": -7.3}, "spread_in_decades": 4.0}, {"celsius": 250, "log10_per_second": {"r²SCAN+rVV10": 1.3, "CCSD(T) on a cluster": -0.4, "HSE06-D3(BJ)": 0.8, "rev-vdW-DF2": 1.8, "RPBE": -2.6, "ωB97M-V on a cluster": 0.6}, "spread_in_decades": 2.2}, {"celsius": 600, "log10_per_second": {"r²SCAN+rVV10": 5.1, "CCSD(T) on a cluster": 4.1, "HSE06-D3(BJ)": 4.8, "rev-vdW-DF2": 5.5, "RPBE": 2.8, "ωB97M-V on a cluster": 4.7}, "spread_in_decades": 1.4}]}]}, "states": {"about": "All of these are r²SCAN+rVV10's, unless a key names another method. An atom's number is its place in the cell, and a bonded neighbour is any atom within about 1.3 times the sum of the covalent radii, which at a saddle can be a mere contact. Energies count from the surface before the step, with any arriving gas far away. An imaginary wavenumber is from DFT's curvature along a direction that the optimiser's model gave, so its size is roughly a lower limit. Stiff vibrations are the harmonic ones above 1300 cm⁻¹, of the atoms around the reacting bonds alone. A slab's gap and edges are those of the whole thin slab at its k-points, surface states and underside included, so they aren't the material's own. Where a molecule has no bound empty level, its LUMO is a state of its box. The dipole is the whole cell's, and is positive where its positive end is on top. Bader's charges are from VASP's smooth valence density, in basins that critic2 found, and in tests lay up to 0.23 e from those of our DFT code (about 6% of Si's, and 10% of H's). ", "in_order": [{"state": "the surface before the step", "is": "a minimum", "lengths_Å": {"Si74–O63": 1.63}, "stiff_vibrations_per_cm": [3512, 3830], "bonded_neighbours_Å": {"O63": "Si48 1.62, Si74 1.63", "Si74": "O77 1.61, O63 1.63, O102 1.63, O98 1.63"}, "bader_charges_e": {"O63": -1.63, "Si74": 3.24}, "gap_eV": {"r²SCAN+rVV10": 6.3, "HSE06-D3(BJ)": 7.39}, "band_edges_from_the_vacuum_eV": {"r²SCAN+rVV10": {"highest_filled": -8.05, "lowest_empty": -1.75}, "HSE06-D3(BJ)": {"highest_filled": -9.02, "lowest_empty": -1.63}}, "dipole_e_Å": -0.32, "angles_deg": {"Si74–O63–Si48": 131}}, {"state": "the arriving gas", "is": "a molecule of HF", "lengths_Å": {"F105–H106": 0.92}, "stiff_vibrations_per_cm": [4055], "bonded_neighbours_Å": {"F105": "H106 0.92", "H106": "F105 0.92"}, "bader_charges_e": {"F105": -0.77, "H106": 0.77}, "homo_lumo_gap_eV": {"r²SCAN+rVV10": 9.72, "HSE06-D3(BJ)": 10.73}}, {"state": "the adsorbed complex", "is": "a minimum off the path, the lowest that was found with the gas whole, which may lie at another site", "energy_eV": -0.77, "lengths_Å": {"F105–H106": 0.96, "H106–O92": 1.56, "F105–H101": 1.78}, "stiff_vibrations_per_cm": [3186, 3473, 3830], "bonded_neighbours_Å": {"O92": "H93 0.96, Si71 1.66", "H101": "O100 0.97", "F105": "H106 0.96", "H106": "F105 0.96"}, "bader_charges_e": {"O92": -1.48, "H101": 0.73, "F105": -0.83, "H106": 0.79, "sum over the atoms from the gas": -0.04}, "gap_eV": {"r²SCAN+rVV10": 6.24, "HSE06-D3(BJ)": 7.36}, "dipole_e_Å": -0.43}, {"state": "the path's start", "is": "a minimum", "energy_eV": -0.49, "lengths_Å": {"Si74–F105": 3.29, "O63–H106": 1.72, "F105–H106": 0.95, "Si74–O63": 1.65}}, {"state": "saddle 1", "is": "a saddle", "energy_eV": 0.63, "lengths_Å": {"Si74–F105": 1.97, "O63–H106": 1.11, "F105–H106": 1.28, "Si74–O63": 1.79}, "angles_deg": {"H106–F105–Si74": 73, "O63–Si74–F105": 71, "F105–H106–O63": 132, "Si74–O63–H106": 84}, "imaginary_wavenumber_per_cm": 542, "stiff_vibrations_per_cm": [2095, 3530, 3821], "bonded_neighbours_Å": {"O63": "H106 1.11, Si48 1.67, Si74 1.79", "Si74": "O77 1.61, O98 1.64, O102 1.66, O63 1.79, F105 1.97", "F105": "Si74 1.97", "H106": "O63 1.11"}, "bader_charges_e": {"O63": -1.56, "Si74": 3.25, "F105": -0.81, "H106": 0.69, "sum over the atoms from the gas": -0.11}, "gap_eV": {"r²SCAN+rVV10": 6.18, "HSE06-D3(BJ)": 7.31}, "dipole_e_Å": -0.5}, {"state": "intermediate 1", "is": "a minimum", "energy_eV": 0.31, "lengths_Å": {"Si74–F105": 1.67, "O63–H106": 0.97, "F105–H106": 2.05, "Si74–O63": 1.93}}, {"state": "saddle 2", "is": "a saddle", "energy_eV": 0.32, "lengths_Å": {"Si74–F105": 1.65, "O63–H106": 0.97, "F105–H106": 2.09, "Si74–O63": 2.06}, "angles_deg": {"H106–F105–Si74": 84, "O63–Si74–F105": 77, "F105–H106–O63": 91, "Si74–O63–H106": 108}, "stiff_vibrations_per_cm": [3542, 3721, 3817], "bonded_neighbours_Å": {"O63": "H106 0.97, Si48 1.67, Si74 2.06", "Si74": "O77 1.62, O98 1.66, O102 1.67, O63 2.06, F105 1.65", "F105": "Si74 1.65", "H106": "O63 0.97"}, "bader_charges_e": {"O63": -1.51, "Si74": 3.25, "F105": -0.86, "H106": 0.71, "sum over the atoms from the gas": -0.15}, "gap_eV": {"r²SCAN+rVV10": 6.23, "HSE06-D3(BJ)": 7.37}, "dipole_e_Å": -0.44}, {"state": "the path's end", "is": "a minimum", "energy_eV": -0.44, "lengths_Å": {"Si74–F105": 1.59, "O63–H106": 0.96, "F105–H106": 2.56, "Si74–O63": 3.17}, "stiff_vibrations_per_cm": [3430, 3850, 3854], "bonded_neighbours_Å": {"O63": "H106 0.96, Si48 1.61", "Si74": "F105 1.59, O77 1.61, O98 1.62, O102 1.62", "F105": "Si74 1.59", "H106": "O63 0.96"}, "bader_charges_e": {"O63": -1.46, "Si74": 3.25, "F105": -0.85, "H106": 0.68, "sum over the atoms from the gas": -0.17}, "gap_eV": {"r²SCAN+rVV10": 6.38, "HSE06-D3(BJ)": 7.47}, "dipole_e_Å": -0.24}]}, "structures": {"about": "Positions in Å of the reacting groups and the atoms that hold them, with the vacuum along +z. The minima and saddles are r²SCAN+rVV10's. The slab is periodic in its plane, so two bonded atoms may be printed a cell apart.", "the path's start": "Si48 7.55 2.49 11.96; O63 6.72 3.06 13.25; Si74 6.65 2.48 14.79; O77 6.25 0.93 14.76; O98 5.60 3.42 15.58; O102 8.10 2.54 15.53; F105 4.51 4.43 13.24; H106 5.35 4.07 13.02", "saddle 1": "Si48 7.56 2.50 11.93; O63 6.65 3.13 13.18; Si74 6.48 2.44 14.81; O77 6.29 0.84 14.84; O98 5.89 3.45 15.96; O102 8.09 2.49 15.19; F105 4.70 2.59 13.99; H106 5.55 3.05 13.14", "saddle 2": "Si48 7.56 2.51 11.94; O63 6.62 3.21 13.12; Si74 6.40 2.42 15.02; O77 6.25 0.82 14.84; O98 6.29 3.12 16.52; O102 8.07 2.48 14.94; F105 4.86 2.86 14.60; H106 5.75 3.52 12.83", "the path's end": "Si48 7.52 2.56 11.98; O63 6.83 3.32 13.22; Si74 6.45 1.84 16.00; O77 6.29 0.83 14.75; O98 6.18 1.09 17.40; O102 7.95 2.43 16.09; F105 5.42 3.02 15.78; H106 5.87 3.39 13.28"}, "run_times": ["search for the lowest product with the learned potential PET-MAD and D3(BJ), 2 runs (104 to 106 atoms): 638 to 949 s each on 16 vCPUs (AMD EPYC).", "relaxations with the learned potential PET-MAD and D3(BJ) (104 atoms): 776 s on 8 vCPUs (AMD EPYC).", "search for the step's paths with the learned potential PET-MAD and D3(BJ) (106 atoms): 3,998 s on 16 vCPUs (AMD EPYC).", "starts for a second search with the learned potential PET-MAD and D3(BJ) (106 atoms): 401 s on 8 vCPUs (AMD EPYC).", "searches for saddles and their ends with a learned potential, and not DFT (106 atoms): 62 s on one shared H100.", "single points on a second search's paths with the learned potential PET-MAD and D3(BJ) (106 atoms): 91 s on 4 vCPUs (AMD EPYC).", "first guesses at the step's saddles with the learned potential PET-MAD and D3(BJ) (106 atoms): 445 s on 16 vCPUs (AMD EPYC).", "relaxations with a learned potential, and not DFT (106 atoms): 38 s on one shared H100.", "checks of the proposed structures with the learned potential PET-MAD and D3(BJ) (106 atoms): 60 s on 8 vCPUs (AMD EPYC).", "search for adsorbed complexes with the learned potential PET-MAD and D3(BJ), 2 runs (106 atoms): 783 to 954 s each on 16 vCPUs (AMD EPYC).", "single points of a molecule or a capped cluster in HSE06-D3(BJ), ωB97M-V, r²SCAN+rVV10, in a triple-zeta basis, in PySCF, 6 runs (2 to 14 atoms): 10 to 88 s each on 8 vCPUs (AMD EPYC, Intel Xeon).", "CCSD(T) of a molecule or a capped cluster in a triple-zeta basis, with MP2 in a quadruple-zeta one, in PySCF, 2 runs (2 to 12 atoms): 10 to 102 s each on 8 vCPUs (AMD EPYC, Intel Xeon).", "CCSD(T) of a molecule or a capped cluster in a triple-zeta basis, with MP2 in a quadruple-zeta one, in PySCF, 4 runs (14 atoms): 123 to 302 s each on 16 vCPUs (AMD EPYC, Intel Xeon)."]}